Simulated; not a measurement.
{"formula": "LiCrGe2O6", "space_group": "C2/c", "property": "magnetocrystalline anisotropy and orbital moments", "method": {"name": "r²SCAN with spin–orbit coupling, in the projected form, by second variation", "program": "dft", "known_error": "On insulators with first-row d³ or high-spin d⁵ ions in our tests, it missed the measured anisotropy by up to 0.35 meV per magnetic atom. On eight of those in the DFT code, second variation missed by up to 0.13 meV, which was half of that crystal's measured value, and gave the wrong sign for one with a tiny anisotropy. r²SCAN has no unique form for spins that can tilt. On 60 random magnets with small cells, in the DFT code but with older PAW data and coarser k-meshes, the spin–orbit part in its multicollinear form, which we trust less, differed from the projected form's by a median of 21%, and had the other sign for 6. In the projected form, second variation came within 10% of self-consistent runs for 56 of the 58 of those that had both."}, "notes": ["These values belong to the calculated collinear order, which may well not be the real one, and another order would have others.", "The anisotropy is for 0 K, and includes the dipolar energy. We haven't tested the orbital moments against measurements.", "The remaining notes are on the crystal's structure and ground state.", "A real form can lie above another if it is made at high pressure or temperature. DFT can also misrank two forms, as r²SCAN puts rutile above anatase, and hcp Co above bcc.", "In our tests on oxides, the gap in r²SCAN with a U missed measured ones by 0.5 eV on average, and was about as often too wide as too narrow.", "r²SCAN+U can choose the wrong magnetic order, or give one to a crystal that really has none."], "caution": "Some of these results are doubtful; see the notes after them.", "structure": {"cell": {"a": 10.106, "b": 8.607, "c": 5.497, "beta": 111.09}, "sites": [["Li", "4e", 0, 0.2251, 0.25], ["Cr", "4e", 0, 0.5859, 0.25], ["Ge", "8f", 0.2092, 0.0953, 0.7497], ["O", "8f", 0.1039, 0.4094, 0.1415], ["O", "8f", 0.138, 0.0282, 0.4248], ["O", "8f", 0.1414, 0.2802, 0.7077]], "relaxed_in": "r²SCAN+U (U = 1 eV on Cr)", "starting_structure": "a calculated one from the Materials Project"}, "values": {"anisotropy_constant_MJ_per_m3": 0.024, "anisotropy_energy_meV_per_magnetic_atom": 0.017, "easy_axis": "[0.16 0 1]", "hard_axis": "[1 0 0.13]", "direction_is_clear_of_the_known_error": false, "spin_magnetisation_T": 0.31, "orbital_moments_μB": {"spins along [0.16 0 1]": {"Cr": -0.026}, "spins along b": {"Cr": -0.027}}}, "ground_state": {"method": "r²SCAN+U", "program": "dft", "energy_above_hull_meV_per_atom": 43, "magnetic_order": "ferromagnetic", "kind_of_order_is_decided_in_this_method": false}, "notes_on_the_results": {"notes": ["Spin–orbit coupling is added to the collinear state by second variation. In r²SCAN the spin moments within atomic spheres are Cr 2.36 μB. This calculation leaves out the U, so its moments and gap differ from the ground state's. Without spin–orbit coupling, and on a rough k-mesh, the gap is about 2.8 eV.", "The easiest direction comes out as [0.16 0 1]. Spins along b cost 0.0170 meV per magnetic atom more, and along [1 0 0.13], the hardest, 0.0361. The barrier between the first two is K = 0.0245 MJ/m³, to within about 0.0001 from the k-points and their smearing. K is less than semilocal functionals usually miss by in an insulator, so which direction is easier isn't settled.", "In meV per magnetic atom, the energy along b less that along [0.16 0 1] is made of −0.0058 from spin–orbit coupling in second variation and +0.0229 from the dipolar fields between the atoms (without a sample's shape). Half the change in each element's spin–orbit energy is Li +0.0000, Cr −0.0166, Ge +0.0085, O +0.0023. That splits what two elements cause together equally between them, and would add up to the first part if second order were exact.", "Orbital moments are means over a site's atoms, projected on orthogonalised (Löwdin) atomic orbitals, in second variation, and positive where parallel to the atom's spin.", "The anisotropy field 2|K|/M would be 0.196 T and the hardness 0.56, but no field, magnetic hardness or energy product is given as a value, since K's sign isn't settled.", "The dipolar part is summed over the spin density of the run without spin–orbit coupling. It leaves out each atom's field on itself, taking an atom to be all the points that lie nearest to it. With touching spheres as the atoms, it would be +0.0208 meV per magnetic atom, in place of +0.0229.", "In its projected form, r²SCAN sees the spin density only along the direction that is being tested, so a tilt of the spins away from that direction has no exchange field.", "The finest k-mesh has 360 points, with a smearing of 0.05 eV. The directions are compared by their free energies at that smearing. The PAW data and the cutoff, of 594 eV, are the defaults of the DFT code.", "The remaining notes are on the crystal's structure and ground state.", "Another structure of this formula, a measured one (COD 2016855) in space group P2_1/c, lies 14 meV per atom below the crystal.", "The magnetic order is undecided, since the lowest states are too close to rank with confidence.", "The gap depends on the order: in r²SCAN+U and on the same k-points, another state, with opposed spins and no net moment, has a gap that is 0.12 eV wider."]}, "run_times": {"this_property": ["r²SCAN single point (20 atoms, 45 k-points, spin-polarised): 15 s on 4 vCPUs (Intel Xeon).", "NumPy and SciPy, dipolar sum over the spin density: 12 s on 4 vCPUs (Intel Xeon).", "r²SCAN single point with force-theorem magnetic anisotropy, continued from the converged state (20 atoms, 45 k-points, 360-point k-mesh for the non-self-consistent bands, spin-polarised): 2.1 min on 4 vCPUs (Intel Xeon).", "Together these used 10 vCPU-minutes."]}}